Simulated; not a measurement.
{"formula": "BiAlTeO6", "space_group": "P-31c", "property": "infrared spectrum", "method": {"name": "r²SCAN, from the harmonic vibrations at Γ and the Born charges", "program": "dft", "known_error": "In our tests of r²SCAN on 200 measured infrared and Raman lines of 41 crystals, half of the frequencies were within 1.6% and nine in ten within 7%, soft ones worst, but no intensity was compared with a measurement."}, "notes": ["By symmetry, the optical modes are 3A1g + 8Eg, seen in Raman spectra alone; 5A2u + 9Eu, seen in infrared spectra alone; and 4A1u + 5A2g, seen in neither.", "Only a few kinds of bond are examined in naming a mode's motion, so it may also stretch others.", "The lines are at their harmonic, transverse frequencies. Stability away from Γ wasn't calculated. Intensities are areas, averaged over directions and for a mole of the formula as it's written. A relative one has the largest as 100, and is null where symmetry forbids the line. Brackets give the direction of the field that is absorbed. Only the main shares of the kinetic energy are given.", "The values leave out spin–orbit coupling.", "The remaining notes are on the crystal's structure and ground state.", "With spin–orbit coupling a gap in r²SCAN is usually too narrow, so it needn't be nearer the real one than the gap without."], "structure": {"cell": {"a": 5.078, "c": 10.037}, "sites": [["Bi", "2b", 0, 0, 0], ["Al", "2c", "1/3", "2/3", 0.25], ["Te", "2d", "2/3", "1/3", 0.25], ["O", "12i", 0.0024, 0.3749, 0.1447]], "relaxed_in": "r²SCAN", "starting_structure": "a calculated one from the Alexandria database"}, "values": {"infrared_active_lines": 14, "strongest_line_cm-1": 529, "its_intensity_km_per_mol": 2530, "total_intensity_km_per_mol": 8752, "highest_polar_longitudinal_frequency_cm-1": 756, "lines": [{"frequency_cm-1": 77, "symmetry": "Eu (⊥ c)", "relative_intensity": 0, "raman_active": false, "kinetic_energy": "Bi 99%"}, {"frequency_cm-1": 104, "symmetry": "Eg", "relative_intensity": null, "raman_active": true, "kinetic_energy": "Te 53%, O 36%"}, {"frequency_cm-1": 106, "symmetry": "Eu (⊥ c)", "relative_intensity": 20, "raman_active": false, "kinetic_energy": "Bi 54%, Te 22%, O 20%"}, {"frequency_cm-1": 112, "symmetry": "A2u (∥ c)", "relative_intensity": 19, "raman_active": false, "kinetic_energy": "Bi 52%, O 32%"}, {"frequency_cm-1": 139, "symmetry": "A2g", "relative_intensity": null, "raman_active": false, "kinetic_energy": "Te 61%, O 35%"}, {"frequency_cm-1": 153, "symmetry": "A1u", "relative_intensity": null, "raman_active": false, "kinetic_energy": "Bi 99%"}, {"frequency_cm-1": 222, "symmetry": "Eu (⊥ c)", "relative_intensity": 1, "raman_active": false, "kinetic_energy": "O 99%"}, {"frequency_cm-1": 235, "symmetry": "A2u (∥ c)", "relative_intensity": 0, "raman_active": false, "kinetic_energy": "Al 43%, Te 39%, O 18%"}, {"frequency_cm-1": 237, "symmetry": "A2g", "relative_intensity": null, "raman_active": false, "kinetic_energy": "Al 55%, O 24%, Te 22%"}, {"frequency_cm-1": 254, "symmetry": "Eg", "relative_intensity": null, "raman_active": true, "kinetic_energy": "O 98%"}, {"frequency_cm-1": 261, "symmetry": "A2u (∥ c)", "relative_intensity": 16, "raman_active": false, "kinetic_energy": "O 95%"}, {"frequency_cm-1": 313, "symmetry": "Eu (⊥ c)", "relative_intensity": 2, "raman_active": false, "kinetic_energy": "O 94%"}, {"frequency_cm-1": 317, "symmetry": "A1u", "relative_intensity": null, "raman_active": false, "kinetic_energy": "O 100%"}, {"frequency_cm-1": 341, "symmetry": "Eg", "relative_intensity": null, "raman_active": true, "kinetic_energy": "O 84%, Te 16%"}, {"frequency_cm-1": 350, "symmetry": "A2g", "relative_intensity": null, "raman_active": false, "kinetic_energy": "O 84%"}, {"frequency_cm-1": 360, "symmetry": "A1g", "relative_intensity": null, "raman_active": true, "kinetic_energy": "O 100%"}, {"frequency_cm-1": 385, "symmetry": "Eu (⊥ c)", "relative_intensity": 67, "raman_active": false, "kinetic_energy": "O 71%, Te 27%"}, {"frequency_cm-1": 437, "symmetry": "Eg", "relative_intensity": null, "raman_active": true, "kinetic_energy": "O 57%, Al 26%, Te 17%"}, {"frequency_cm-1": 455, "symmetry": "Eu (⊥ c)", "relative_intensity": 18, "raman_active": false, "kinetic_energy": "Al 67%, O 24%"}, {"frequency_cm-1": 457, "symmetry": "Eg", "relative_intensity": null, "raman_active": true, "kinetic_energy": "O 53%, Al 44%", "motion": "stretches Al–O"}, {"frequency_cm-1": 519, "symmetry": "A2u (∥ c)", "relative_intensity": 58, "raman_active": false, "kinetic_energy": "Al 44%, O 44%", "motion": "stretches Al–O"}, {"frequency_cm-1": 529, "symmetry": "Eu (⊥ c)", "relative_intensity": 100, "raman_active": false, "kinetic_energy": "O 77%, Al 19%", "motion": "stretches Al–O"}, {"frequency_cm-1": 546, "symmetry": "Eg", "relative_intensity": null, "raman_active": true, "kinetic_energy": "O 79%, Al 16%", "motion": "stretches Al–O"}, {"frequency_cm-1": 560, "symmetry": "Eu (⊥ c)", "relative_intensity": 0, "raman_active": false, "kinetic_energy": "O 99%", "motion": "stretches Te–O"}, {"frequency_cm-1": 582, "symmetry": "A2g", "relative_intensity": null, "raman_active": false, "kinetic_energy": "O 83%, Al 17%", "motion": "stretches Al–O"}, {"frequency_cm-1": 609, "symmetry": "Eg", "relative_intensity": null, "raman_active": true, "kinetic_energy": "O 98%", "motion": "stretches Te–O"}, {"frequency_cm-1": 617, "symmetry": "A1g", "relative_intensity": null, "raman_active": true, "kinetic_energy": "O 100%", "motion": "stretches Al–O"}, {"frequency_cm-1": 620, "symmetry": "A1u", "relative_intensity": null, "raman_active": false, "kinetic_energy": "O 100%", "motion": "stretches Al–O"}, {"frequency_cm-1": 629, "symmetry": "A2u (∥ c)", "relative_intensity": 25, "raman_active": false, "kinetic_energy": "O 91%", "motion": "stretches Te–O"}, {"frequency_cm-1": 661, "symmetry": "Eu (⊥ c)", "relative_intensity": 19, "raman_active": false, "kinetic_energy": "O 96%", "motion": "stretches Te–O"}, {"frequency_cm-1": 700, "symmetry": "Eg", "relative_intensity": null, "raman_active": true, "kinetic_energy": "O 95%", "motion": "stretches Te–O"}, {"frequency_cm-1": 712, "symmetry": "A1u", "relative_intensity": null, "raman_active": false, "kinetic_energy": "O 99%", "motion": "stretches Te–O"}, {"frequency_cm-1": 719, "symmetry": "A1g", "relative_intensity": null, "raman_active": true, "kinetic_energy": "O 100%", "motion": "stretches Te–O"}, {"frequency_cm-1": 760, "symmetry": "A2g", "relative_intensity": null, "raman_active": false, "kinetic_energy": "O 75%", "motion": "stretches Te–O"}]}, "ground_state": {"method": "r²SCAN", "program": "dft", "energy_above_hull_meV_per_atom": 0, "magnetic_order": "none"}, "notes_on_the_results": {"notes": ["The Born charges, as means over directions and each element's atoms, are 5.05 for Bi, 3.07 for Al, 5.42 for Te and −2.26 for O. A line's dipole needn't follow from the mean Born charges, since their principal values run from −3.60 to −1.22 for O.", "The remaining notes are on the crystal's structure and ground state.", "Without spin–orbit coupling, a wide gap in r²SCAN of an oxide of Bi is typically within about 10% of the measured edge of absorption."]}, "run_times": {"this_property": ["r²SCAN DFPT Γ-point phonons, permittivity and Born charges with their ground state (18 atoms, 48 k-points, further k-points of its own for the field's response): 57 s on 16 vCPUs (Intel Xeon)."]}}